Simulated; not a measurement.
{"reaction": "In(NH2)(NMe2)2 → In(NH2)(NMe2) + NMe2", "what": "Loss of NMe2 from amidobis(dimethylamido)indium as a radical, in the gas", "ligands": {"NH2": "amido", "NMe2": "dimethylamido"}, "about": "Each species is calculated as one uncharged molecule in vacuum, in its lowest form found, whatever its form in a real solid, liquid or vapour. Molecules are chosen to fill series, and some have never been made.", "series": ["Loss of NMe2 from M(NH2)(NMe2)2 as a radical, in the gas", "Loss of X from In(NH2)X2 as a radical, in the gas", "Loss of NMe2 from In(NMe2)2Z as a radical, in the gas", "Loss of NMe2 from In(NMe2)ₙ(NH2)₃₋ₙ as a radical, in the gas"], "method": {"program": "The DFT code, in Gaussian basis sets, with all electrons and scalar relativity (X2C).", "structures": "Shapes, conformers and spins were searched with the learned potential OrbMol-v2. The lowest few of each spin were then relaxed in PBE0-D3(BJ), which also gave the harmonic vibrations. That used x2c-TZVPPall on C and H, and the energies' basis on other atoms.", "energies": "Single points on those structures, each with a search for lower electronic states, in x2c-TZVPPall (quadruple zeta from K on) with added diffuse functions, and with no counterpoise correction. Open shells are unrestricted, and so is a singlet where that lowers it. Each species has the spin that is lowest in ωB97M-V, which is the main method. ωB97M(2) is a double hybrid.", "CCSD(T)": "On restricted Hartree–Fock orbitals, in x2c-TZVPPall, plus MP2's change on going to x2c-QZVPPall with added diffuse functions. Hf to Hg instead have cc-pwCVTZ-PP and cc-pwCVQZ-PP, with core potentials. The valence is correlated, with any shells just under it, and the rest is frozen. It isn't extrapolated to a complete basis.", "thermal_terms": "An ideal gas at 1 bar, of rigid rotors with PBE0-D3(BJ)'s unscaled harmonic vibrations. The entropy of modes under about 100 cm⁻¹ is damped by Grimme's formula. Only one conformer counts, so entropies and free energies of floppy molecules are rough. All the methods share these terms, and the spin–orbit shift.", "charges_and_bond_orders": "Intrinsic charges and spin populations come from the DFT code's own form of intrinsic atomic orbitals, and bond orders are Wiberg–Mayer indices in similar orbitals.", "spin_orbit_coupling": "Its shift is that of self-consistent two-component PBE0, in a triple-zeta basis with spin–orbit core potentials on heavy atoms. A light degenerate radical has its first-order lowering instead, and a free F, Cl or Br atom has its hydride's shift plus that lowering (an atom's from the DFT code's built-in PBE atom)."}, "check_against_measurements": "This reaction counts as unchecked, as the check had too few cases like it. On 36 measured main-group bond enthalpies (nearly all to H, halogens or alkyls, and none of them to Ga or In), ωB97M-V is off by a mean of 10 kJ/mol (3.1%), and passes the marks that were set beforehand.", "check_of_the_search": "Of 139 random reactions that were searched again, with 2.5 times the effort and other random starts, 0 of 263 species and 2 of 32 saddles came out over 4 kJ/mol lower. The largest fall in a barrier was 41 kJ/mol (13%). The reaction enthalpies moved by a mean of 0.1 kJ/mol (0.04%). That leaves out 1 whose repeat hadn't ended.", "products_less_reactants": {"enthalpy_at_298_K_kJ_per_mol": {"ωB97M-V": 236.0, "PBE0-D3(BJ)": 213.6, "r²SCAN-D4": 191.3, "ωB97M(2)": 242.1, "CCSD(T)": 239.7}, "agreement": "The 5 values agree on its sign. They span 51 kJ/mol, or 22% of ωB97M-V's.", "its_parts_kJ_per_mol": {"ωB97M-V electronic energy": 248.2, "spin–orbit shift": 0.0, "PBE0-D3(BJ) zero-point energy": -12.4, "heating to 298 K": 0.1}, "PBE0-D3(BJ)_entropy_at_298_K_J_per_mol_K": 172, "ωB97M-V_Gibbs_energy_at_1_bar_kJ_per_mol": {"298 K": 185, "500 K": 147, "700 K": 110}, "D3(BJ)_dispersion's_part_of_PBE0's_value_kJ_per_mol": 11.1}, "the_broken_bond_in_PBE0-D3(BJ)": {"ligand": "NMe2", "distances_Å": {"In–N": 2.014}, "bond_order": 0.88, "relaxed_force_constant_N_per_m": 293, "ligand's_intrinsic_charge_e": -0.35, "ligand's_Bader_charge_e": -0.54, "electronic_energy_to_part_the_unrelaxed_fragments_kJ_per_mol": 236, "their_relaxation_afterwards_kJ_per_mol": {"the rest": -11, "the ligand": -1}}, "ceilings_on_the_rate": {"method": "A rough ceiling, as no path was searched: the equilibrium constant, times the rate at which the two products would rejoin if every collision of hard spheres 5 Å across did so, and at most kT/h. A barrier to rejoining, a change of spin or the need to line up makes the real rate lower, perhaps by powers of ten. It's the forward rate alone, in the high-pressure limit, so a small molecule at a reactor's pressure can be far slower, and a surface far faster. The rates aren't checked against measurements, and an error of 10 kJ/mol changes one 8-fold at 300 °C. The methods share their entropies, whose error can be tenfold too, and isn't in the spread.", "200 °C": {"log10_of_the_rate_per_s": {"ωB97M-V": -7.0, "PBE0-D3(BJ)": -4.5, "r²SCAN-D4": -2.1, "ωB97M(2)": -7.7, "CCSD(T)": -7.4}, "spread_across_methods_in_powers_of_ten": 5.6, "in_ωB97M-V": {"set_by": "the products' parting", "ΔH_kJ_per_mol": 234, "log10_of_the_prefactor_of_exp(−ΔH/RT)_per_s": 18.9}}, "300 °C": {"log10_of_the_rate_per_s": {"ωB97M-V": -2.4, "PBE0-D3(BJ)": -0.4, "r²SCAN-D4": 1.7, "ωB97M(2)": -3.0, "CCSD(T)": -2.7}, "spread_across_methods_in_powers_of_ten": 4.6, "in_ωB97M-V": {"set_by": "the products' parting", "ΔH_kJ_per_mol": 234, "log10_of_the_prefactor_of_exp(−ΔH/RT)_per_s": 18.9}}, "400 °C": {"log10_of_the_rate_per_s": {"ωB97M-V": 0.8, "PBE0-D3(BJ)": 2.6, "r²SCAN-D4": 4.3, "ωB97M(2)": 0.3, "CCSD(T)": 0.5}, "spread_across_methods_in_powers_of_ten": 3.9, "in_ωB97M-V": {"set_by": "the products' parting", "ΔH_kJ_per_mol": 232, "log10_of_the_prefactor_of_exp(−ΔH/RT)_per_s": 18.9}}}, "species": [{"species": "In(NH2)(NMe2)2", "name": "amidobis(dimethylamido)indium", "formula": "C4H14InN3", "spin": "singlet", "starts_relaxed": {"by the learned potential": 32, "by DFT, until clearly higher": 1}, "in_PBE0-D3(BJ)": {"bonds_to_the_centre": [{"ligand": "NH2", "count": 1, "distances_Å": {"In–N": 2.032}, "bond_order": 0.91, "relaxed_force_constant_N_per_m": 236, "ligand's_intrinsic_charge_e": -0.38}, {"ligand": "NMe2", "count": 2, "distances_Å": {"In–N": 2.014}, "bond_order": 0.88, "relaxed_force_constant_N_per_m": 293, "ligand's_intrinsic_charge_e": -0.35}], "angles_degrees": {"N–In–N": [117, 119, 123]}, "centre's_charge_e": {"intrinsic": 1.08, "Bader": 1.61}, "dipole_moment_D": 1.04, "highest_filled_level_eV": -5.63, "orbital_gap_eV": 4.74, "zero_point_energy_kJ_per_mol": 490.7, "entropy_at_298_K_J_per_mol_K": 496, "strongest_harmonic_infrared_bands_[cm⁻¹,km/mol]": [[450, 126], [1006, 193], [1245, 146], [2954, 581], [2979, 245]], "atoms_Å": "In 0.000 0.000 0.000; N -0.535 1.458 -1.310; H 0.140 1.669 -2.032; H -1.433 1.337 -1.756; C -2.794 -0.266 1.133; N -1.453 -0.785 1.152; C -1.309 -1.914 2.028; H -2.876 0.598 0.470; H -3.523 -1.018 0.793; H -3.117 0.062 2.134; H -2.008 -2.724 1.764; H -1.511 -1.650 3.078; H -0.303 -2.331 1.981; C 2.950 -0.045 -0.702; N 1.951 -0.427 0.258; C 2.488 -1.223 1.327; H 2.521 0.559 -1.504; H 3.751 0.550 -0.236; H 3.432 -0.917 -1.171; H 1.729 -1.449 2.077; H 2.903 -2.180 0.972; H 3.304 -0.695 1.844"}}, {"species": "In(NH2)(NMe2)", "name": "amido(dimethylamido)indium", "formula": "C2H8InN2", "spin": "doublet", "⟨S²⟩_in_ωB97M-V": 0.761, "starts_relaxed": {"by the learned potential": 32, "by DFT, until clearly higher": 1}, "in_PBE0-D3(BJ)": {"bonds_to_the_centre": [{"ligand": "NH2", "count": 1, "distances_Å": {"In–N": 2.078}, "bond_order": 0.95, "relaxed_force_constant_N_per_m": 175, "ligand's_intrinsic_charge_e": -0.36}, {"ligand": "NMe2", "count": 1, "distances_Å": {"In–N": 2.106}, "bond_order": 0.9, "relaxed_force_constant_N_per_m": 100, "ligand's_intrinsic_charge_e": -0.26}], "angles_degrees": {"N–In–N": [106]}, "centre's_charge_e": {"intrinsic": 0.63, "Bader": 0.94}, "centre's_intrinsic_spin_population": 0.52, "dipole_moment_D": 0.78, "highest_filled_level_eV": -5.52, "orbital_gap_eV": 2.55, "zero_point_energy_kJ_per_mol": 275.5, "entropy_at_298_K_J_per_mol_K": 389, "strongest_harmonic_infrared_bands_[cm⁻¹,km/mol]": [[454, 90], [554, 62], [1449, 48], [2960, 313], [2998, 77]], "atoms_Å": "In 0.000 0.000 0.000; N -0.134 -1.843 0.950; H 0.173 -2.623 0.380; H 0.346 -1.913 1.838; C -0.723 0.752 -2.926; N -0.884 -0.241 -1.896; C -2.195 -0.844 -1.936; H -0.818 0.282 -3.915; H 0.264 1.214 -2.872; H -1.476 1.554 -2.883; H -2.315 -1.567 -1.126; H -2.325 -1.383 -2.886; H -3.016 -0.114 -1.873"}}, {"species": "NMe2", "name": "dimethylaminyl radical", "formula": "C2H6N", "smiles": "C[N]C", "spin": "doublet", "⟨S²⟩_in_ωB97M-V": 0.754}], "run_times": ["search over shapes, conformers and spins, with the learned potential OrbMol-v2, 3 runs (9 to 22 atoms): 11 to 174 s each on 4 vCPUs (AMD EPYC).", "PBE0-D3(BJ) relaxations and vibrations, in the DFT code (22 atoms): 221 s on 8 vCPUs (AMD EPYC).", "single points in four functionals, with PBE0's charges and bond orders, in the DFT code (22 atoms): 165 s on 8 vCPUs (AMD EPYC).", "PBE0-D3(BJ) relaxations and vibrations, in the DFT code, 2 runs (9 to 13 atoms): 16 to 224 s each on 4 vCPUs (AMD EPYC).", "single points in four functionals, with PBE0's charges and bond orders, in the DFT code, 2 runs (9 to 13 atoms): 31 to 130 s each on 4 vCPUs (AMD EPYC).", "PBE0 single points without and with spin–orbit coupling, in the DFT code (22 atoms): 16 s on 8 vCPUs (AMD EPYC).", "CCSD(T) in a triple-zeta basis, and MP2 in a quadruple-zeta one, in the DFT code (22 atoms): 384 s on 32 vCPUs (AMD EPYC).", "PBE0 single points without and with spin–orbit coupling, in the DFT code, 2 runs (9 to 13 atoms): 23 to 51 s each on 4 vCPUs (AMD EPYC).", "CCSD(T) in a triple-zeta basis, and MP2 in a quadruple-zeta one, in the DFT code (13 atoms): 312 s on 16 vCPUs (AMD EPYC).", "CCSD(T) in a triple-zeta basis, and MP2 in a quadruple-zeta one, in the DFT code (9 atoms): 28 s on 8 vCPUs (AMD EPYC).", "PBE0-D3(BJ) single points of the two unrelaxed fragments, in the DFT code (13 atoms): 10 s on 8 vCPUs (AMD EPYC)."]}